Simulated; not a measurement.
{"material": "amorphous SiO₂/largely crystalline HfO₂ with an oxide layer of 75% Yb and 25% In", "family": "dipole layers between amorphous silica and largely crystalline hafnia", "design": {"dopant": "Yb", "codopant": "In", "share": 25}, "added_cations_1e14_per_cm2": {"In": 1.81, "Yb": 5.44}, "method": "Learned potentials made this structure. NEP89 quenched the two films, and PET-MAD relaxed them, and then, with every mass set to 25 u, melted the middle of the stack at 5000 K, held it at 3200 K for 4.5 ps, cooled it to 1400 K in 9 ps and then to 100 K, and relaxed it. r²SCAN in VASP at 420 eV (PAW, Γ point, dipole correction) then relaxed it for up to 12 steps, towards 0.12 eV/Å. Atoms tagged 0 stayed where the potentials put them, and those tagged 2 moved as one body. A threshold shift is the vacuum step of a blank, which is the same stack with a layer of HfO₂, less this stack's. The learned potential is poor for open 4f shells, so it melted Lu in place of Yb, and only the DFT relaxation tells the two apart. There Yb is trivalent, with its 4f electrons held in the core, so their levels are left out of the gap. Our DFT code has no PAW file of Eu, Gd or Yb with 4f in the core, so VASP calculated these cells. The undoped ones are our DFT code's.", "check_against_measurements": "This method missed its check: for six elements, differences between mean shifts were 0.32 V off, where 0.25 was allowed and predicting no change gives 0.44. That supports a large change's direction, and not its size. The other quantities are unchecked. No measured shift was compared for In. No measured shift was compared for Yb.", "limits": "There is no silicon channel, gate metal or fixed charge, and the layer was put at the interface by hand. The potentials have no explicit long-range electrostatics. PET-MAD's energies favour large dipoles more than r²SCAN's do, so it probably exaggerates differences between layers. The slab's free faces can set its gap. The melt's height is fixed by an assumed volume for each oxide, which the added thickness mostly repeats.", "note": "This is one small glass. Its step scatters from glass to glass by 0.6 to 1.2 V, depending on the layer, so only the mean of many is a prediction. A state's shares are of its weight inside VASP's PAW spheres, and another division would give other shares.", "zero_of_the_shifts": "The blank only adds HfO₂ to HfO₂, which should shift nothing, yet its vacuum step lies 0.26 ± 0.05 V from that of the stack with no layer, for an unknown cause. So the zero of these shifts is unsure by about that much, and those from the blank were mostly more negative than the measured ones. This layer's mean shift is negative from the blank and positive from the stack with no layer, so the calculation doesn't show which way it moves a threshold.", "threshold_shift_of_all_cells_V": {"mean": -0.165, "standard_error": 0.072, "cells": 125, "mean_from_the_stack_with_no_layer": 0.103}, "r2SCAN": {"vacuum_step_hafnia_less_silica_eV": -0.579, "slab_gap_eV": 3.807, "highest_filled_state_shares": {"Si": 0.0, "O": 0.94, "Hf": 0.06, "Yb": 0.0, "In": 0.0}, "lowest_empty_state_shares": {"Si": 0.04, "O": 0.41, "Hf": 0.14, "Yb": 0.1, "In": 0.31}, "threshold_shift_V": -1.262, "largest_force_left_eV_per_angstrom": 0.257, "dopants": {"In": {"effective_coordination_number": 4.12, "oxygen_bond_angstrom": 2.073, "share_of_its_oxygens_on_Si": 0.44, "share_of_its_oxygens_on_Hf": 0.67}, "Yb": {"effective_coordination_number": 4.96, "oxygen_bond_angstrom": 2.192, "share_of_its_oxygens_on_Si": 0.42, "share_of_its_oxygens_on_Hf": 0.65}}, "Si_O_Si_bridges": 40, "oxygens_on_one_Si": 16, "O_O_bonds": 0}, "structure_from_the_learned_potentials": {"cell_angstrom": [10.5, 10.5, 29.0], "elements": "Si O O O O Si Si O O O Si O Si O O Si Si O Si Si O O O O O O O Si O O Si O O O O O O O Si O Si Si O O Si O Si O O O O Si O O O O Si O O O Si O O Si O O Si O O Si Si Si O O O O Hf O O Hf Hf O O O O O Hf O O O O O Hf O O O Hf O O O O O O Hf O O Hf Hf Hf O O O O O Hf O O Hf Hf Hf O O Hf O O Hf O O O O Hf Hf O O Hf O Hf O Hf Hf O Hf Hf O O O O Yb In O O Yb O Yb O Yb O O Yb O O Yb In O", "tags": "11111010010010001101010101001101001111001001101010010010000111100101101111211121121112111212112221221111212212122111111222222121212211222212222211111111111111111111", "positions_angstrom": [[8.73, 4.624, 11.554], [6.128, 7.061, 11.211], [1.12, 8.893, 11.743], [7.389, 9.343, 11.778], [9.627, 4.406, 12.878], [1.683, 9.349, 5.741], [9.197, 6.797, 9.424], [3.358, 4.165, 8.337], [4.925, 0.256, 5.499], [8.339, 8.091, 9.866], [9.61, 0.079, 5.925], [5.833, 0.377, 7.965], [1.222, 3.457, 18.22], [0.012, 7.313, 8.617], [5.95, 8.423, 5.169], [5.747, 9.278, 8.235], [7.668, 2.516, 9.74], [5.28, 5.506, 18.036], [7.364, 8.308, 6.013], [3.171, 1.743, 11.248], [2.105, 6.207, 7.584], [1.588, 5.207, 12.902], [8.967, 1.576, 5.747], [5.835, 3.084, 13.98], [4.511, 8.769, 7.29], [5.713, 8.997, 9.786], [7.072, 8.589, 7.597], [4.584, 9.181, 5.696], [7.492, 1.106, 10.565], [1.811, 0.952, 11.597], [1.116, 0.447, 8.046], [3.02, 3.304, 11.751], [8.209, 4.13, 6.438], [3.106, 8.949, 5.018], [8.183, 8.288, 14.454], [4.048, 5.51, 11.817], [6.252, 3.242, 9.925], [4.488, 1.393, 12.114], [8.014, 2.541, 6.67], [8.266, 6.064, 8.338], [6.809, 3.351, 15.263], [0.682, 6.831, 7.213], [0.907, 7.991, 6.134], [9.79, 0.061, 10.918], [6.954, 8.34, 10.582], [1.533, 2.036, 8.031], [8.352, 0.246, 11.603], [8.243, 2.182, 8.241], [1.822, 5.151, 10.248], [2.145, 10.183, 7.053], [6.48, 2.259, 6.262], [0.864, 10.246, 10.967], [10.131, 0.107, 7.483], [10.202, 5.732, 6.557], [7.241, 4.814, 12.097], [7.892, 6.78, 5.844], [8.597, 5.654, 6.788], [3.987, 2.076, 7.071], [8.492, 9.428, 5.606], [9.39, 5.903, 10.742], [2.515, 4.823, 11.69], [3.809, 6.603, 9.573], [8.842, 3.363, 10.523], [5.31, 1.259, 6.703], [0.48, 10.253, 5.047], [3.489, 1.856, 9.672], [3.064, 2.584, 8.269], [1.349, 10.214, 9.437], [4.092, 8.186, 12.017], [2.675, 5.5, 8.904], [4.443, 6.949, 11.048], [0.425, 4.467, 13.807], [6.979, 7.54, 16.907], [2.722, 2.775, 18.437], [1.912, 9.204, 22.168], [3.484, 5.468, 16.085], [7.149, 9.222, 18.392], [6.144, 10.148, 14.31], [8.911, 9.204, 22.167], [4.953, 7.134, 16.654], [1.729, 6.533, 16.066], [3.662, 8.878, 23.981], [1.989, 7.433, 14.466], [0.084, 5.682, 20.345], [0.286, 0.079, 20.36], [1.908, 1.232, 21.967], [8.147, 10.256, 14.797], [3.476, 0.0, 20.235], [7.929, 2.16, 15.28], [5.411, 3.952, 22.167], [5.159, 9.087, 17.836], [8.912, 3.956, 22.17], [5.344, 6.269, 19.937], [1.426, 8.081, 19.242], [3.661, 1.185, 23.921], [0.16, 6.437, 23.931], [3.663, 10.317, 22.45], [9.076, 8.383, 18.901], [7.162, 6.436, 23.926], [1.913, 3.956, 22.165], [7.181, 5.13, 20.196], [7.35, 10.462, 19.973], [0.478, 2.766, 19.498], [3.378, 9.115, 18.729], [0.164, 3.626, 23.98], [10.213, 0.483, 15.428], [5.411, 7.732, 23.557], [0.16, 10.319, 22.451], [9.204, 1.73, 16.809], [7.16, 3.626, 23.982], [1.488, 5.07, 18.106], [0.161, 8.88, 23.98], [8.909, 1.232, 21.97], [3.023, 7.817, 17.113], [1.963, 6.25, 19.865], [9.795, 0.434, 18.147], [2.7, 0.145, 14.209], [0.228, 9.15, 18.066], [8.748, 6.584, 19.8], [8.911, 7.732, 23.558], [8.913, 6.483, 21.973], [3.663, 6.436, 23.929], [5.411, 2.48, 23.556], [5.409, 1.231, 21.97], [0.161, 1.186, 23.923], [1.868, 1.164, 19.816], [7.16, 8.877, 23.981], [3.61, 5.108, 20.35], [5.409, 6.479, 21.973], [8.523, 0.733, 13.089], [8.912, 2.481, 23.556], [1.91, 7.733, 23.561], [5.898, 3.093, 16.628], [6.829, 7.62, 19.709], [0.162, 5.071, 22.458], [5.412, 9.202, 22.165], [3.662, 5.07, 22.455], [7.162, 1.185, 23.927], [1.506, 1.497, 15.178], [7.162, 5.068, 22.455], [1.91, 6.483, 21.976], [1.912, 2.481, 23.553], [7.163, 10.319, 22.454], [3.661, 3.627, 23.981], [8.298, 2.674, 18.311], [0.182, 5.342, 15.154], [0.079, 7.781, 16.617], [8.72, 6.66, 15.989], [2.484, 8.838, 13.208], [7.782, 10.428, 16.775], [3.796, 7.549, 19.869], [7.198, 4.418, 17.969], [7.517, 4.771, 15.659], [4.67, 1.171, 14.242], [1.926, 10.46, 18.079], [6.239, 8.195, 13.477], [5.027, 7.305, 14.768], [3.328, 2.192, 15.65], [8.966, 1.354, 19.874], [0.944, 2.951, 14.05], [8.828, 5.729, 18.009], [5.56, 3.66, 11.85], [3.952, 3.703, 16.959], [0.573, 2.753, 16.847]]}, "structure_after_r2SCAN": {"cell_angstrom": [10.5, 10.5, 29.0], "elements": "Si O O O O Si Si O O O Si O Si O O Si Si O Si Si O O O O O O O Si O O Si O O O O O O O Si O Si Si O O Si O Si O O O O Si O O O O Si O O O Si O O Si O O Si O O Si Si Si O O O O Hf O O Hf Hf O O O O O Hf O O O O O Hf O O O Hf O O O O O O Hf O O Hf Hf Hf O O O O O Hf O O Hf Hf Hf O O Hf O O Hf O O O O Hf Hf O O Hf O Hf O Hf Hf O Hf Hf O O O O Yb In O O Yb O Yb O Yb O O Yb O O Yb In O", "tags": "11111010010010001101010101001101001111001001101010010010000111100101101111211121121112111212112221221111212212122111111222222121212211222212222211111111111111111111", "positions_angstrom": [[8.757, 4.558, 11.575], [6.154, 6.917, 11.087], [1.438, 8.641, 11.554], [7.362, 9.182, 11.859], [9.687, 4.355, 12.88], [1.683, 9.349, 5.741], [9.198, 6.783, 9.437], [3.358, 4.165, 8.337], [4.925, 0.256, 5.499], [8.344, 8.077, 9.875], [9.61, 0.079, 5.925], [5.833, 0.377, 7.965], [1.27, 2.937, 18.41], [0.012, 7.313, 8.617], [5.95, 8.423, 5.169], [5.747, 9.278, 8.235], [7.752, 2.362, 9.802], [5.325, 5.098, 18.205], [7.364, 8.308, 6.013], [3.206, 1.642, 11.26], [2.105, 6.207, 7.584], [1.65, 5.086, 12.952], [8.967, 1.576, 5.747], [5.887, 2.834, 14.11], [4.511, 8.769, 7.29], [5.729, 8.992, 9.793], [7.072, 8.589, 7.597], [4.584, 9.181, 5.696], [7.784, 0.879, 10.506], [1.898, 0.773, 11.614], [1.116, 0.447, 8.046], [2.972, 3.177, 11.78], [8.209, 4.13, 6.438], [3.106, 8.949, 5.018], [8.142, 8.042, 14.574], [4.083, 5.348, 11.771], [6.303, 2.975, 10.12], [4.509, 1.316, 12.164], [8.014, 2.541, 6.67], [8.266, 6.064, 8.338], [6.819, 3.001, 15.447], [0.682, 6.831, 7.213], [0.907, 7.991, 6.134], [9.913, -0.265, 11.349], [6.941, 8.27, 10.589], [1.533, 2.036, 8.031], [8.39, 0.047, 11.744], [8.243, 2.182, 8.241], [1.837, 5.091, 10.254], [2.145, 10.183, 7.053], [6.48, 2.259, 6.262], [0.966, 10.054, 11.006], [10.131, 0.107, 7.483], [10.202, 5.732, 6.557], [7.267, 4.719, 12.143], [7.892, 6.78, 5.844], [8.597, 5.654, 6.788], [3.987, 2.076, 7.071], [8.492, 9.428, 5.606], [9.369, 5.85, 10.737], [2.525, 4.707, 11.69], [3.801, 6.582, 9.585], [8.889, 3.28, 10.562], [5.31, 1.259, 6.703], [0.48, 10.253, 5.047], [3.478, 1.824, 9.67], [3.064, 2.584, 8.269], [1.231, 10.209, 9.436], [4.208, 7.968, 12.163], [2.675, 5.5, 8.904], [4.483, 6.816, 11.061], [0.469, 4.335, 13.84], [7.057, 7.128, 17.1], [2.769, 2.24, 18.599], [1.97, 8.66, 22.373], [3.492, 5.166, 16.235], [7.227, 8.737, 18.602], [6.05, 9.866, 14.423], [8.968, 8.66, 22.371], [5.03, 6.749, 16.835], [1.805, 6.328, 16.15], [3.72, 8.334, 24.185], [2.037, 7.302, 14.594], [0.138, 5.16, 20.552], [0.342, -0.437, 20.547], [1.965, 0.688, 22.171], [8.054, 9.995, 14.917], [3.538, -0.518, 20.475], [7.876, 1.761, 15.524], [5.469, 3.409, 22.371], [5.245, 8.599, 18.106], [8.97, 3.412, 22.375], [5.402, 5.78, 20.142], [1.527, 7.537, 19.435], [3.718, 0.641, 24.126], [0.218, 5.893, 24.136], [3.72, 9.773, 22.655], [9.14, 7.883, 19.163], [7.219, 5.892, 24.131], [1.97, 3.412, 22.37], [7.233, 4.628, 20.385], [7.438, 9.97, 20.161], [0.527, 2.228, 19.683], [3.441, 8.614, 18.965], [0.222, 3.082, 24.184], [10.186, 0.24, 15.455], [5.469, 7.188, 23.761], [0.218, 9.775, 22.656], [9.204, 1.232, 17.007], [7.218, 3.082, 24.186], [1.59, 4.541, 18.35], [0.218, 8.336, 24.184], [8.967, 0.688, 22.174], [3.118, 7.507, 17.23], [2.02, 5.717, 20.082], [9.824, -0.053, 18.325], [2.642, -0.035, 14.227], [0.285, 8.685, 18.392], [8.8, 6.073, 20.009], [8.968, 7.188, 23.762], [8.97, 5.94, 22.177], [3.72, 5.892, 24.133], [5.468, 1.937, 23.761], [5.466, 0.687, 22.175], [0.218, 0.642, 24.128], [1.955, 0.661, 20.042], [7.217, 8.333, 24.186], [3.682, 4.591, 20.561], [5.467, 5.935, 22.178], [8.329, 0.591, 13.22], [8.969, 1.937, 23.76], [1.968, 7.189, 23.765], [5.866, 2.748, 16.781], [6.89, 7.116, 19.893], [0.219, 4.527, 22.662], [5.47, 8.659, 22.369], [3.72, 4.526, 22.66], [7.22, 0.641, 24.132], [1.43, 1.306, 15.205], [7.22, 4.524, 22.659], [1.968, 5.94, 22.18], [1.969, 1.937, 23.757], [7.22, 9.775, 22.658], [3.719, 3.083, 24.185], [8.34, 2.206, 18.511], [0.244, 5.161, 15.218], [0.14, 7.404, 16.858], [8.77, 6.294, 16.188], [2.504, 8.638, 13.249], [7.824, 9.997, 16.914], [3.858, 7.025, 20.059], [7.246, 3.954, 18.164], [7.58, 4.39, 15.855], [4.622, 0.947, 14.304], [1.978, 9.956, 18.374], [6.228, 7.919, 13.585], [5.168, 6.937, 14.949], [3.264, 1.957, 15.71], [9.042, 0.892, 20.09], [0.918, 2.799, 14.101], [8.854, 5.295, 18.187], [5.611, 3.501, 12.013], [3.912, 3.377, 17.137], [0.59, 2.305, 17.011]]}, "run_times": ["melt and quench of 2 cells with the learned potential PET-MAD, 64 runs (164 atoms): 4,088 to 6,541 s each on 4 vCPUs (AMD EPYC).", "r²SCAN relaxation in VASP, 127 runs (164 atoms): 902 to 9,894 s each on 16 vCPUs (AMD EPYC, Intel Xeon).", "HSE06 single point in VASP, 4 runs (164 atoms): 1,234 to 2,274 s each on 16 vCPUs (AMD EPYC).", "r²SCAN relaxation in VASP, with no result as it passed its time limit: 24,004 s on 16 vCPUs (AMD EPYC)."]}